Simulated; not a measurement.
{"property": "migration barrier of a dopant or an impurity", "host": "AlN", "host_structure": "wurtzite", "guest": "Pt", "defect": "interstitial Pt", "charge": 0, "unpaired_electrons": 0, "choice_of_charge": "A rough first look in r²SCAN tried the charges +2, +1 and 0. This one was taken as the lowest of those over part of the gap. It needn't be the stable one at a given Fermi level.", "definition": "The highest point of the lowest path that was found on which the guest can travel without end in at least one direction, counted from the defect's lowest form (a form is a relaxed local minimum), at a fixed charge and spin. As for diffusion in equilibrium, the path needn't pass through that form, though a guest that starts there has to get out of it first. The guest may take a host atom's site while that atom stays beside it (within 3.3 Å for the lowest form, unless the path has a lower one, and about 4.7 Å on the way, or 0.3 Å more in the larger cell). It leaves out the energy to form the defect, and any trapping at others.", "method": "Plane-wave PAW DFT in our DFT code, on the host's r²SCAN lattice, with the supercell fixed and all atoms free. Forms were relaxed from many starts and joined by climbing-image elastic bands, in r²SCAN at 420 eV, in 96 sites with one mean-value k-point. The search then went on from its low forms and hops in 300 sites with the Γ point. In all it took 97 relaxations and 84 bands in r²SCAN. r²SCAN's barrier is from single points on the deciding structures, at 520 eV with one mean-value k-point. HSE06's adds to each of those the change from r²SCAN to HSE06 in the 96-site cell, where both relaxed the forms and the bands. HSE06 had no search of its own. The barrier has no spin polarisation. Single points at 420 eV, with the searches' k-points, then tested the lowest form and the highest saddle against r²SCAN's triplet and, if that lay under 2.5 eV above, against a start with opposite spins. Warnings about magnetism can come from those. There is no zero-point, thermal, spin–orbit or added dispersion term.", "known_errors": "Against measured barriers of interstitials, r²SCAN missed 13 in covalent semiconductors, mostly silicon, by 0.11 eV on average (at worst 0.75 too low); 5 of H, Li and He in TiO₂, SnO₂ and In₂O₃ by 0.42 eV on average (at worst 1.15 too low); and 10 loosely measured ones, most in nitrides, by 0.43 eV on average (at worst 1.15 too low). HSE06 did about as well. None was of a halogen or in HfO₂, ZrO₂ or Al₂O₃, and a measured barrier can include trapping or be along a harder direction. The search can miss a lower form or path. A second one, with other random starts and twice the effort, moved 3 of 97 barriers by over 0.1 eV. VASP, on the same structures, came within 0.02 eV of 18 r²SCAN barriers of closed-shell defects in hosts with a gap, on average, and 0.11 at worst.", "migration_barrier_eV": {"r2SCAN": 1.27, "HSE06": 1.27}, "r2SCAN_barrier_is_for_travel": "within the (0 0 1) plane", "directions": {"about": "These are r²SCAN's as relaxed, and those by extent count from form A. Directions and planes are in the conventional cell, and stand for their equivalents, which together may span more dimensions than one path does. All but the lowest had a lighter search, and so are upper bounds.", "r2SCAN_barriers_by_extent_of_travel_eV": {"within the (0 0 1) plane": 1.27, "in all three dimensions": 2.03}}, "path": {"about": "Structures and energies here are r²SCAN's as relaxed, before the final single points, and energies count from form A. A letter stands for all of a form's copies by symmetry, and a hop may be taken either way. Up to five of the lowest forms are listed, with those on the path. Other atoms than those named may lie well off their sites.", "forms": {"A": {"r2SCAN_energy_eV": 0.0, "is": "Pt between the sites. Nearest to the guest are 2 N at 1.98 to 2.09 Å and 2 Al at 2.19 to 2.29 Å."}, "B": {"r2SCAN_energy_eV": 0.46, "is": "Pt between the sites. Nearest to the guest are 2 N at 1.97 to 2.04 Å and 4 Al at 2.16 to 2.44 Å."}, "C": {"r2SCAN_energy_eV": 1.07, "is": "Pt between the sites. Nearest to the guest are 2 N at 1.98 to 2.04 Å, 2 Al at 2.18 to 2.26 Å and 2 Al at 2.46 Å."}}, "hops": [{"hop": 1, "between": ["A", "A"], "largest_moves": "Pt by 0.9 Å", "r2SCAN_energies_along_it_eV": [0.0, 0.09, 0.26, 0.09, 0.0]}, {"hop": 2, "between": ["A", "A"], "largest_moves": "Pt by 1.6 Å, Al by 1.1 Å and Al by 1.1 Å", "r2SCAN_energies_along_it_eV": [0.0, 0.39, 1.02, 1.27, 1.03, 0.39, 0.0], "is_the_highest": true}, {"hop": 3, "between": ["A", "A"], "largest_moves": "Pt by 0.6 Å", "r2SCAN_energies_along_it_eV": [0.0, 0.02, 0.03, 0.02, 0.0]}], "a_sequence_of_hops_that_repeats": [1, 2, 3], "at_the_highest_saddle": "Nearest to the guest are 3 N at 2.05 to 2.23 Å and 3 Al at 2.28 to 2.29 Å."}, "r2SCAN_as_relaxed_by_sites_in_the_supercell_eV": {"96": 1.04, "300": 1.27, "96, for the larger cell's form and saddle": 1.05}, "structures": {"about": "The cells are the host's r²SCAN ones. The atoms are those within 4.5 Å of the guest, in Å from it, as r²SCAN relaxed them. The saddle needn't lie beside the lowest form.", "space_group": "P6_3mc (186)", "conventional_cell_ang": [[3.107, 0.0, 0.0], [-1.553, 2.69, 0.0], [0.0, 0.0, 4.978]], "supercell_ang": [[0.0, 0.0, 14.935], [15.533, 0.0, 0.0], [-7.767, 13.452, 0.0]], "lowest_form": ["Pt 0.00 0.00 0.00", "N 0.46 -0.61 1.82", "N -1.17 0.34 -1.70", "Al 0.60 -0.76 -1.96", "Al -1.31 0.36 1.85", "Al -1.10 2.11 -0.88", "N -1.18 2.16 1.09", "Al 2.05 0.34 1.72", "N 2.14 0.31 -1.73", "Al -2.64 -0.60 -0.87", "Al 1.96 2.03 -0.91", "N -2.75 -0.59 1.06", "Al 0.44 -2.44 1.71", "N 2.00 2.10 1.02", "N 0.47 -2.57 -1.74", "N 0.44 3.00 -1.51", "Al 0.42 2.99 1.62", "Al -1.08 -3.27 -0.92", "N -1.11 -3.27 0.99", "N 3.53 -0.58 0.98", "Al 3.56 -0.60 -0.93", "Al -1.19 0.35 -3.55", "N -2.64 -2.38 -1.50", "N -1.23 0.36 3.68", "Al -2.67 -2.38 1.61", "N 1.97 -3.28 0.98", "Al 2.00 -3.31 -0.93", "Al 0.44 -0.59 3.92", "N 0.48 -0.64 -3.92", "N 2.09 0.36 3.62", "Al 2.16 0.37 -3.59", "N -2.66 2.99 -1.48", "Al -2.72 3.04 1.63", "N 0.43 -2.49 3.61", "N -4.21 0.29 -1.48", "Al 0.45 -2.61 -3.61"], "highest_saddle": ["Pt 0.00 0.00 0.00", "N -0.79 -0.46 -1.83", "N -0.69 1.35 1.63", "N 0.82 -1.27 1.63", "Al -0.85 -0.49 2.06", "Al 0.94 -1.34 -1.59", "Al -0.69 1.49 -1.59", "Al -2.21 -1.28 -0.81", "Al 2.37 1.37 -0.87", "N -2.31 -1.33 1.14", "N 2.42 1.40 1.06", "Al 2.42 -0.38 1.74", "Al 0.88 2.28 1.74", "N 2.54 -0.38 -1.63", "N 0.94 2.39 -1.63", "N -2.30 2.35 -1.56", "N 0.89 -3.17 -1.56", "Al 0.86 -3.10 1.72", "Al -2.25 2.29 1.72", "Al -0.72 -0.42 -3.65", "N -0.77 -0.44 3.87", "N -3.77 -0.39 -1.43", "N -2.23 -3.07 -1.43", "Al -3.78 1.40 -0.85", "Al -0.68 -3.97 -0.85", "N -0.68 -3.98 1.05", "N -3.79 1.40 1.05", "Al -2.26 -3.12 1.68", "Al -3.83 -0.40 1.68", "N -0.68 1.47 -3.92", "N 0.93 -1.32 -3.92", "N 3.94 -1.28 1.04", "N 0.86 4.05 1.04", "Al 3.99 -1.29 -0.87", "Al 0.88 4.10 -0.87", "Al 2.54 -0.35 -3.50", "Al 0.97 2.38 -3.50", "Al 0.89 -1.31 4.10", "Al -0.69 1.43 4.10", "N 0.93 2.33 3.65", "N 2.48 -0.36 3.65"]}, "warnings_in_any_run_including_those_set_aside": {"cutoff_below_recommended": "The cutoff of 420 eV is below the recommended 500 eV.", "changed_orbitals": "An atom's p, d or f electrons moved to other orbitals or atoms between two SCF runs.", "neb_end_point": "The last end point has a residual force of 0.089 eV/Å, so the barrier from this end point is underestimated."}, "run_times": ["a first look at one charge, with several r²SCAN relaxations side by side, in our DFT code (97 atoms): 230 s on 16 vCPUs (AMD EPYC).", "a stretch of the search, which is many r²SCAN relaxations and elastic bands, in our DFT code, 2 runs (97 to 301 atoms): 3,196 to 5,190 s each on 16 vCPUs (AMD EPYC).", "r²SCAN single point, in our DFT code, 2 runs (97 atoms): 15 to 16 s each on 16 vCPUs (AMD EPYC).", "r²SCAN single point, at the higher cutoff and on the finer mesh, in our DFT code, 3 runs (301 atoms): 52 to 56 s each on 16 vCPUs (AMD EPYC).", "relaxations in r²SCAN and then in HSE06, in our DFT code (97 atoms): 59 s on 16 vCPUs (AMD EPYC).", "elastic bands in r²SCAN and then in HSE06, with their ends' relaxations, in our DFT code, 2 runs (97 atoms): 172 to 218 s each on 16 vCPUs (AMD EPYC).", "HSE06 single point, in our DFT code (97 atoms): 35 s on 16 vCPUs (AMD EPYC).", "r²SCAN single points that test a closed shell against spin-polarised states, in our DFT code, 3 runs (97 to 301 atoms): 39 to 125 s each on 16 vCPUs (AMD EPYC)."]}